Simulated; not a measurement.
{"formula": "BP", "space_group": "F-43m", "property": "a first look at the phonon spectrum and its stability", "method": {"name": "harmonic phonons in a learned potential, starting from the crystal as relaxed in r²SCAN", "program": "the learned potential PET-OMat", "settings": {"potential": "PET-OMat"}, "run_in": "PET-OMat", "by_quantity": ["standard entropy: PET-OMat, harmonic, on a structure that the potential relaxed and DFT didn't, at 298 K", "heat capacity: PET-OMat, harmonic, at constant volume, on a structure that the potential relaxed and DFT didn't, at 298 K", "highest phonon at Γ without LO–TO splitting: PET-OMat, harmonic, on a structure that the potential relaxed and DFT didn't"], "in_general": "The potential, and not DFT, relaxes the crystal. Force constants come from moving each atom in a supercell. A potential has no electric fields or spins, so the LO–TO splitting is missing. In PET-MAD, 14 of 217 non-magnetic crystals known at room temperature have imaginary modes, and nine in ten of the stable ones' entropies lie within 8% of measured ones (CRC Handbook; Robie and Hemingway, 1995). The potential gives the forces, and no DFT is run. Our own scripts relax the crystal, and find the force constants and frequencies at the calculated wavevectors. phonopy interpolates, and the scripts sum over its modes."}, "notes": ["Dispersion: every mode's frequency in cm⁻¹ along three lines from Γ, in the reciprocal axes of the conventional cell, up to the wave that doubles the primitive cell. A point with * is interpolated."], "values": {"has_no_imaginary_phonon_by_a_learned_potential": true, "lowest_optical_phonon_at_Γ_(negative_if_imaginary)_by_a_learned_potential_in_cm⁻¹": 799, "highest_phonon_at_Γ_without_the_LO_shift_by_a_learned_potential_in_cm⁻¹": 799, "lowest_phonon_among_the_waves_that_double_the_cell_(negative_if_imaginary)_by_a_learned_potential_in_cm⁻¹": 216, "most_imaginary_phonon_(negative_or_0_if_there_is_none)_by_a_learned_potential_in_cm⁻¹": 0, "top_of_the_phonon_spectrum_by_a_learned_potential_in_cm⁻¹": 806, "mean_phonon_frequency_by_a_learned_potential_in_cm⁻¹": 534, "ratio_of_the_lowest_phonon_gap's_upper_edge_to_its_lower_(1_if_there_is_no_gap)_by_a_learned_potential": 1.22, "zero-point_energy_by_a_learned_potential_in_meV_per_atom": 99.3, "vibrational_entropy_at_298_K_by_a_learned_potential_in_J/(K·mol_of_atoms)": 10.2, "harmonic_heat_capacity_at_298_K_by_a_learned_potential_in_J/(K·mol_of_atoms)": 14.8}, "structure": {"cell": {"a": 4.537}, "sites": [["B", "4a", 0, 0, 0], ["P", "4c", 0.25, 0.25, 0.25]], "relaxed_in": "r²SCAN", "starting_structure": "a measured one from the Crystallography Open Database"}, "notes_on_the_results": {"notes": ["Harmonic phonons in the learned potential PET-OMat, which learned PBE, from moving each atom in a supercell at least 15 Å across. The potential itself relaxed the crystal, to 11.75 Å³ per atom, and every value here is for that structure, which DFT didn't relax. The potential has no electric fields, so a polar insulator's LO–TO splitting is missing, and the top of its spectrum may be too low.", "Stability: no mode is imaginary at the wavevectors that were calculated, and the interpolation finds none between them, though it can miss a weak instability to a uniform strain.", "At Γ the optical modes are at 799 (×3) cm⁻¹. The whole spectrum's top is 806 cm⁻¹.", "On the zone's boundary, where a wave doubles the cell, the lowest mode at each point is 216 cm⁻¹ at L and 309 cm⁻¹ at X. The softest has 76% of its kinetic energy on P and 24% on B, and moves the atoms mostly across the wavevector.", "Branches, with each element's share of their kinetic energy: 3 from 0 to 528 cm⁻¹ (84% P, 16% B); 3 from 642 to 806 cm⁻¹ (84% B, 16% P). The gap between them is 114 cm⁻¹ wide, and the frequency of its upper edge is 1.22 times that of its lower edge.", "The mean frequency is 534 cm⁻¹. By element it is 665 for B and 402 for P. At 298 K the root-mean-square displacement along one axis is 0.062 Å for B and 0.054 Å for P.", "The zero-point energy is 99.3 meV per atom, and the vibrational free energy, with it, is 88 meV per atom at 298 K, 34 at 600 K and −87 at 1000 K. At 298 K the entropy is 10.2 and the heat capacity at constant volume 14.8 J/(K·mol of atoms), which is 59% of 3R. These leave out anharmonicity, thermal expansion and any part of the electrons or spins.", "Along (ζ, 0, 0), ζ = 0: 0 (×3), 799 (×3); ζ = 1/4*: 133 (×2), 186, 780 (×2), 802; ζ = 1/2: 233 (×2), 356, 738 (×2), 805; ζ = 3/4*: 289 (×2), 476, 709 (×2), 787; ζ = 1: 309 (×2), 528, 699 (×2), 778.", "Along (ζ, ζ, 0), ζ = 0: as above; ζ = 1/4: 156, 190, 256, 770, 773, 791; ζ = 1/2: 256, 348, 404, 698, 730, 778; ζ = 3/4: 299, 400, 468, 659, 705, 777; ζ = 1: 309 (×2), 528, 699 (×2), 778.", "Along (ζ, ζ, ζ), ζ = 0: as above; ζ = 1/8*: 102 (×2), 174, 788 (×2), 794; ζ = 1/4*: 170 (×2), 333, 769 (×2), 782; ζ = 3/8*: 205 (×2), 452, 758 (×2), 762; ζ = 1/2: 216 (×2), 500, 750, 756 (×2)."]}, "run_times": {"this_calculation": ["The learned potential PET-OMat, relaxation, and finite-displacement phonons in a supercell (256 atoms, 12 displacements): 20 s on 4 vCPUs (AMD EPYC).", "phonopy, phonon spectrum and thermal properties from given force constants (2 atoms): 1 s on 4 vCPUs (AMD EPYC).", "phonopy, phonon dispersion from given force constants (2 atoms): 2 s on 4 vCPUs (AMD EPYC).", "Together these used 92 vCPU-seconds."]}}